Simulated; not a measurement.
{"formula": "Y3ScAg4", "space_group": "P4/mmm", "property": "plasma frequency and Fermi velocity", "method": {"name": "r²SCAN", "program": "The DFT code and BoltzTraP2 26.3.1", "known_error": "In our tests on 28 metals, its plasma frequencies missed the measured ones by 13% in the median and were mostly too high, most of all in the magnets Fe and FeSn, at 1.7 and 2.6 times the measured."}, "notes": ["BoltzTraP2 interpolated the bands from 128 irreducible k-points. The sums over the Fermi surface are at 300 K, without spin–orbit coupling. The plasma frequency is Drude's, unscreened. All electrons are taken to have one mean free path λ, which isn't calculated. Correlations that make electrons heavier are left out."], "structure": {"cell": {"a": 3.57, "c": 14.327}, "sites": [["Y", "1a", 0, 0, 0], ["Y", "2g", 0, 0, 0.2573], ["Sc", "1b", 0, 0, 0.5], ["Ag", "2h", 0.5, 0.5, 0.128], ["Ag", "2h", 0.5, 0.5, 0.3908]], "relaxed_in": "r²SCAN", "starting_structure": "a calculated one from the Alexandria database"}, "values": {"plasma_frequency_eV": 4.68, "rms_fermi_velocity_1e5_m_per_s": 5.66, "resistivity_times_mean_free_path_1e-16_ohm_m2": 13.1, "lowest_plasma_frequency_eV": 4.19, "highest_plasma_frequency_eV": 4.9, "resistivity_times_mean_free_path_along_best_axis_1e-16_ohm_m2": 11.8, "resistivity_times_mean_free_path_along_worst_axis_1e-16_ohm_m2": 16.6}, "ground_state": {"method": "r²SCAN", "program": "dft", "energy_above_hull_meV_per_atom": 8, "magnetic_order": "none"}, "notes_on_the_results": {"notes": ["The plasma frequency is 4.90 eV in the ab plane and 4.19 along c, with a root mean square of 4.68. On their own k-mesh, these sums have 0.60 states per eV and atom at the Fermi level.", "The resistivity times λ is 11.8 × 10⁻¹⁶ Ω m² in the ab plane and 16.6 along c, with a harmonic mean of 13.1."]}, "run_times": {"this_property": ["r²SCAN single point with band energies, 2 runs (8 atoms, 256 k-points): 12 s (bands at 56 k-points) and 21 s (bands at 128 k-points) on 4 vCPUs (AMD EPYC).", "r²SCAN single point with band energies (8 atoms, 256 k-points, bands at 320 k-points): 11 s on 16 vCPUs (AMD EPYC).", "BoltzTraP2, band interpolation and Boltzmann transport, 2 runs (8 atoms, 8 bands): 8 s (56 irreducible k-points) and 8 s (128 irreducible k-points) on 4 vCPUs (AMD EPYC).", "Together these used 6.2 vCPU-minutes."]}}